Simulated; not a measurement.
{"formula": "RbTaN2", "space_group": "I-42d", "property": "refractive index and optical absorption", "method": {"name": "r²SCAN by independent particles, moved to HSE06's gap, without excitons, local fields, phonons or spin–orbit coupling", "program": "dft", "known_error": "In our tests on 54 crystals with direct gaps over 1.2 eV, it missed the refractive index measured below the gap by 3% on average, while Abbe numbers were about a quarter too high, and absorption near the edge was often only half the measured."}, "notes": ["The onsets share the error of HSE06's gap. In our tests on 150 semiconductors to which it gave 1 to 4 eV, HSE06 missed the measured gap by 0.3 eV on average, and was up to about 1 eV too narrow in ionic ones.", "The remaining notes are on the crystal's structure and ground state.", "The gap in r²SCAN is typically 20 to 30% too narrow, by our tests."], "structure": {"cell": {"a": 6.011, "c": 8.696}, "sites": [["Rb", "4a", 0, 0, 0], ["Ta", "4b", 0, 0, 0.5], ["N", "8d", 0.4105, 0.25, 0.125]], "relaxed_in": "r²SCAN", "starting_structure": "a calculated one from the Alexandria database"}, "values": {"refractive_index_at_long_wavelengths": 2.25, "electronic_permittivity": 5.06, "refractive_index_at_589_nm": 2.38, "refractive_index_at_589_nm_by_polarisation": {"across c": 2.38, "along c": 2.39}, "birefringence_at_long_wavelengths": 0.002, "birefringence_at_589_nm": 0.006, "abbe_number": 12, "onset_of_direct_absorption_at_1_per_μm_eV": 3.48, "onset_above_band_gap_eV": 0.03, "onset_of_direct_absorption_at_10_per_μm_eV": 3.77, "direct_absorption_at_589_nm_per_μm": 0, "efficiency_of_an_ideal_solar_cell_0.5_μm_thick_by_direct_absorption_percent": 1.3}, "ground_state": {"method": "r²SCAN", "program": "dft", "energy_above_hull_meV_per_atom": 0, "magnetic_order": "none"}, "notes_on_the_results": {"notes": ["Every transition is moved up by 0.59 eV, which makes the least direct gap 3.47 eV, as in HSE06. That is also its band gap, to within 0.02 eV.", "The transition across r²SCAN's least direct gap, at Γ, is allowed: its Kane energy 2|p|²/m is 2.02 eV, as a mean over polarisations (3.0 across c and 0.00 along c). That is summed over the 2 transitions within about 0.03 eV of the lowest.", "Some polarisation reaches 1 per μm at 3.47 eV, and at 3.69 eV all of them do, a spread of 0.21 eV. By axis, it is first reached at 3.47 eV across c and 3.69 eV along c.", "Up to 10 eV, the mean ε₂, smoothed by 0.1 eV, has peaks of 8.8 at 4.6 eV and 5.8 at 7.7 eV."]}, "run_times": {"this_property": ["HSE06 single point with band energies (8 atoms, 75 k-points, bands at 3 k-points): 32 s on 16 vCPUs (Intel Xeon).", "r²SCAN single point with independent-particle optics (8 atoms, 5×5×5 k-mesh, 73 bands, k·p interpolation between the k-points): 36 s on 4 vCPUs (Intel Xeon).", "r²SCAN single point with independent-particle optics (8 atoms, 5×5×5 k-mesh, 1 k-point for the optics, 25 empty bands): 25 s on 4 vCPUs (Intel Xeon).", "Together these used 13 vCPU-minutes."]}}